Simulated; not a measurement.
{"formula": "FeTiTe", "space_group": "F-43m", "property": "phonon spectrum", "method": {"name": "harmonic phonons by finite displacements in r²SCAN", "program": "The DFT code for the forces and phonopy 4.13 for the interpolation, with our own scripts for the force constants and sums", "known_error": "In our tests of r²SCAN on insulators without moments, the highest optical frequency at Γ, without any longitudinal shift, was typically 1.3% from the measured one (91 crystals) and the entropy at 298 K 1.2% (62), with nine in ten within about 6 and 4%, but one soft polar mode was 30% too low."}, "notes": ["The force constants are from frozen waves at 8 distinct wavevectors, on a superlattice that is at least 16 Å across.", "The LO–TO splitting is from Born charges and ε∞ found by perturbation theory with r²SCAN.", "The optical frequencies at Γ are without the shift of the longitudinal modes.", "The sums over the modes are given whether or not the crystal survives to each temperature, and leave out anharmonicity and thermal expansion.", "An instability between the calculated wavevectors could be missed, as could a weak one to a uniform strain.", "The Debye temperature is that of a Debye spectrum with the same mean frequency, and can lie far from the usual one, which rests on the sound waves.", "The dispersion's lines are in the reciprocal axes of the conventional cell, and run from Γ up to the wave that doubles the primitive cell. A point with * is interpolated, which is least sure for the lowest branches, and can make a real mode imaginary. At ζ = 0 the longitudinal modes have their shift for that direction.", "The values leave out spin–orbit coupling.", "The remaining notes are on the crystal's structure and ground state.", "The gap in r²SCAN is typically 20 to 30% too narrow, by our tests.", "r²SCAN puts the magnetic metals Cr, Fe and Co too low in energy beside many of their compounds, so this crystal's energy above the hull may be too high."], "structure": {"cell": {"a": 5.844}, "sites": [["Fe", "4a", 0, 0, 0], ["Ti", "4c", 0.25, 0.25, 0.25], ["Te", "4d", 0.75, 0.75, 0.75]], "relaxed_in": "r²SCAN", "starting_structure": "a calculated one from the Materials Project"}, "values": {"has_imaginary_modes": false, "highest_frequency_cm-1": 363, "optical_frequencies_at_gamma_cm-1": [235, 235, 235, 268, 268, 268], "highest_longitudinal_frequency_at_gamma_cm-1": 363, "frequencies_at_zone_boundary_cm-1": {"X": [113, 113, 128, 239, 239, 268, 268, 289, 312], "L": [135, 135, 192, 223, 223, 246, 254, 254, 322]}, "dispersion_cm-1": {"(ζ, 0, 0)": {"ζ = 0": [0, 0, 0, 235, 235, 235, 268, 268, 363], "ζ = 1/4*": [42, 42, 88, 226, 238, 238, 266, 266, 360], "ζ = 1/2": [78, 78, 153, 212, 242, 242, 265, 265, 353], "ζ = 3/4*": [103, 103, 144, 242, 242, 252, 267, 267, 335], "ζ = 1": [113, 113, 128, 239, 239, 268, 268, 289, 312]}, "(ζ, ζ, 0)": {"ζ = 0": [0, 0, 0, 235, 235, 235, 268, 268, 363], "ζ = 1/4*": [63, 74, 112, 228, 231, 242, 265, 267, 355], "ζ = 1/2": [111, 131, 175, 215, 216, 257, 260, 277, 325], "ζ = 3/4*": [124, 129, 145, 234, 236, 256, 270, 291, 300], "ζ = 1": [113, 113, 128, 239, 239, 268, 268, 289, 312]}, "(ζ, ζ, ζ)": {"ζ = 0": [0, 0, 0, 235, 235, 235, 268, 268, 363], "ζ = 1/8*": [43, 43, 71, 234, 234, 236, 267, 267, 360], "ζ = 1/4": [85, 85, 133, 231, 231, 237, 263, 263, 351], "ζ = 3/8*": [120, 120, 177, 226, 226, 240, 257, 257, 334], "ζ = 1/2": [135, 135, 192, 223, 223, 246, 254, 254, 322]}}, "density_of_states": {"bin_width_cm-1": 20, "percent_of_modes": [0, 0, 1, 1, 3, 7, 12, 4, 5, 0, 4, 18, 15, 15, 5, 4, 4, 2, 0]}, "mean_frequency_cm-1": 217, "mean_frequency_by_element_cm-1": {"Fe": 247, "Ti": 238, "Te": 165}, "debye_temperature_of_the_mean_frequency_K": 416, "widest_gap_cm-1": 20, "branch_groups": [{"branches": 3, "range_cm-1": [0, 192], "kinetic_energy_percent": {"Te": 72, "Ti": 15, "Fe": 14}}, {"branches": 6, "range_cm-1": [212, 363], "kinetic_energy_percent": {"Fe": 43, "Ti": 43, "Te": 14}}], "zero_point_energy_meV_per_atom": 40.3, "vibrational_free_energy_meV_per_atom": {"50 K": 40, "100 K": 38, "200 K": 25, "298 K": 2, "600 K": -110, "1000 K": -318}, "vibrational_entropy_J_per_K_mol_atoms": {"50 K": 1.4, "100 K": 6.7, "200 K": 18.1, "298 K": 26.7, "600 K": 43.3, "1000 K": 55.8}, "isochoric_heat_capacity_J_per_K_mol_atoms": {"50 K": 3.8, "100 K": 12.1, "200 K": 20.2, "298 K": 22.6, "600 K": 24.3, "1000 K": 24.7}, "isochoric_specific_heat_at_298_K_J_per_g_K": 0.293, "mean_on_site_force_constant_N_per_m": {"Fe": 215, "Ti": 170, "Te": 233}, "rms_displacement_along_one_axis_at_298_K_Å": {"Fe": 0.061, "Ti": 0.066, "Te": 0.059}, "rms_displacement_along_one_axis_at_0_K_Å": {"Fe": 0.037, "Ti": 0.041, "Te": 0.031}}, "ground_state": {"method": "r²SCAN", "program": "dft", "energy_above_hull_meV_per_atom": 150, "magnetic_order": "none"}, "notes_on_the_results": {"notes": ["The zone's boundary is listed only where a wave doubles the cell. The softest mode there has 67% of its kinetic energy on Te, 20% on Ti and 13% on Fe, and moves the atoms mostly across the wavevector. Te moves furthest."]}, "run_times": {"this_property": ["r²SCAN single point, 24 runs: from 6 s (3 atoms, 8×8×8 k-mesh) to 57 s (12 atoms, 128 k-points) on 4 vCPUs (AMD EPYC), summing to 15 min.", "r²SCAN DFPT permittivity and Born charges with their ground state (3 atoms, 7×7×7 k-mesh, further k-points of its own for the field's response): 4 s on 4 vCPUs (Intel Xeon 6975P-C).", "phonopy, phonon spectrum and thermal properties from given force constants (3 atoms): 2 s on 4 vCPUs (Intel Xeon).", "phonopy, phonon density of states from given force constants (3 atoms): 2 s on 4 vCPUs (Intel Xeon).", "phonopy, phonon dispersion from given force constants (3 atoms): 1 s on 4 vCPUs (Intel Xeon).", "Together these used 61 vCPU-minutes."]}}